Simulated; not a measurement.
{"formula": "FrNiI3", "space_group": "P6_3/mmc", "property": "refractive index and optical absorption", "method": {"name": "r²SCAN+U+rVV10 by independent particles, moved to HSE06's gap, without excitons, local fields, phonons or spin–orbit coupling", "program": "dft", "known_error": "We have no test on magnets, and in our tests on 54 other crystals with direct gaps over 1.2 eV, it missed the refractive index measured below the gap by 3% on average."}, "notes": ["In a magnet one shift for all transitions is crude, and those within an ion's own shell, which colour many such crystals, are missing. Its magnetic order, with its orbitals, has less symmetry than the given structure, and so adds to any difference between polarisations. Domains, or warmth, would average that part out. If p, d or f levels of I form a band edge, spin–orbit coupling mixes them, which can brighten a weak or forbidden transition, though not one that parity forbids.", "Spin–orbit coupling, which is left out, narrows the band gap by an estimated 0.13 eV, and may move the onsets by as much.", "The onsets share the error of HSE06's gap. In our tests on 44 magnetic insulators of 3d metals, HSE06 missed the measured gap, mostly an edge of absorption, by 0.7 eV on average, and was usually too wide.", "The remaining notes are on the crystal's structure and ground state.", "Nearly all the compounds of Fr from which the hull is built are copies of like elements' compounds, so a missing competing phase is likelier than usual.", "In our tests on five chlorides and bromides, the gap in r²SCAN with a U was up to 1.5 eV too narrow.", "With spin–orbit coupling a gap in r²SCAN+U+rVV10 is usually too narrow, so it needn't be nearer the real one than the gap without.", "r²SCAN+U+rVV10 can choose the wrong magnetic order, or give one to a crystal that really has none."], "caution": "Some of these results are doubtful; see the notes after them.", "structure": {"cell": {"a": 8.059, "c": 6.717}, "sites": [["Fr", "2c", "1/3", "2/3", 0.25], ["Ni", "2a", 0, 0, 0], ["I", "6h", 0.8413, 0.6826, 0.25]], "relaxed_in": "r²SCAN+U+rVV10 (U = 2.4 eV on Ni)", "starting_structure": "a guess, made by putting other elements into another crystal's structure, with its cell estimated from like compounds, by learned potentials and a fit to DFT's volumes"}, "values": {"refractive_index_at_long_wavelengths": 2.09, "electronic_permittivity": 4.38, "refractive_index_at_589_nm": 2.21, "refractive_index_at_589_nm_by_polarisation": {"across c": 2.2, "along c": 2.23}, "birefringence_at_long_wavelengths": 0.027, "birefringence_at_589_nm": 0.031, "abbe_number": null, "onset_of_direct_absorption_at_1_per_μm_eV": 2.88, "onset_above_band_gap_eV": 0.25, "onset_of_direct_absorption_at_10_per_μm_eV": 3.02, "direct_absorption_at_589_nm_per_μm": 0, "efficiency_of_an_ideal_solar_cell_0.5_μm_thick_by_direct_absorption_percent": 5.6}, "ground_state": {"method": "r²SCAN+U+rVV10", "program": "dft", "energy_above_hull_meV_per_atom": 0, "magnetic_order": "antiferromagnetic"}, "notes_on_the_results": {"notes": ["Every transition is moved up by 0.79 eV, which makes the least direct gap 2.63 eV, as in HSE06. That is also its band gap.", "The transition across r²SCAN+U+rVV10's least direct gap is forbidden or nearly so: its Kane energy 2|p|²/m is under 0.01 eV. The first transition at that point whose mean Kane energy is 1 eV or more lies 2.52 eV higher.", "The polarisations' onsets lie close together: their spread, from where one reaches 1 per μm to where all do, is 0.05 eV.", "Up to 10 eV, the mean ε₂, smoothed by 0.1 eV, has peaks of 3.2 at 3.2 eV, 2.9 at 5.2 eV, 7.8 at 6.9 eV and 7.5 at 7.9 eV.", "The mean index rises by 0.1316 from 656 to 486 nm, for an Abbe number of 9.2, which doesn't count, since the crystal absorbs at or near those wavelengths.", "Sunlight (AM1.5G) offers 4.7 mA/cm² above the band gap of 2.63 eV, of which a film 500 nm thick on a mirror, with no reflection at its front, absorbs 2.6. With only the radiative loss of a perfect absorber with that gap, a film's efficiency would be 5.6%.", "The order of its spins splits polarisations that the given structure makes alike, so the spread of the onsets is unsure, and the birefringence may owe something to that order.", "The remaining notes are on the crystal's structure and ground state.", "The ground state's band edges weren't searched for again with spin–orbit coupling, so its gap with that may be too wide."]}, "run_times": {"this_property": ["HSE06 single point with band energies (20 atoms, 6 k-points, bands at 1 k-point, spin-polarised): 49 s on 32 vCPUs (Intel Xeon).", "r²SCAN+U+rVV10 single point with independent-particle optics, 2 runs (20 atoms, 108 k-points, spin-polarised): 5.7 min (1 k-point for the optics, 62 empty bands) and 67 min (147 empty bands, k·p interpolation between the k-points) on 16 vCPUs (Intel Xeon).", "Together these used 20 vCPU-hours."]}}